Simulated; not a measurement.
{"formula": "Rb3Y3NpO8", "space_group": "R-3m", "property": "Mössbauer parameters", "of": {"nucleus": "237Np"}, "method": {"name": "r²SCAN", "program": "dft", "known_error": "In our tests its isomer shifts missed 6 measured ones by 6 mm/s on average, of a range of 92."}, "notes": ["The parameters are for atoms at rest. They are calculated with harder PAW data than usual. Velocities are for the γ ray of 59.54 keV. They are calculated without the U, on the structure and in the magnetic order that r²SCAN+U gave. The coupling is eQVzz, for the ground level's tabulated quadrupole moment Q of +3886 mb (Stone, IAEA, INDC(NDS)-0833, 2021).", "The isomer shift is against NpAl₂, from the density at the nucleus by a straight line that is fitted to the measured shifts of 6 sites. So few sites, of which only one is in a metal, make the known error itself unsure. The one of Np(VI) was missed by 16 mm/s when it was left out of the fit. We haven't compared this nucleus's calculated couplings with measured ones.", "Spin–orbit coupling is left out, which can move the gradients at and beside Np. In our tests it moved some heavy elements' by next to nothing, and Bi's in Bi₂Se₃ by over half.", "The gradients are those of the magnetic state, whose order, uneven filling of the orbitals or slight distortion can give a site a gradient or an asymmetry that the structure's symmetry forbids.", "The remaining notes are on the crystal's structure and ground state.", "The ground state's moments on neptunium are the spins alone, without the orbital moments that spin–orbit coupling brings. The real moments on neptunium, and their order, may be quite different, or they may vanish.", "With spin–orbit coupling a gap in r²SCAN+U is usually too narrow, so it needn't be nearer the real one than the gap without.", "r²SCAN+U can choose the wrong magnetic order, or give one to a crystal that really has none."], "caution": "The crystal's structure or ground state is in some doubt; see the notes after the results.", "values": {"sites": {"Np": {"isomer_shift_mm_per_s": -9, "quadrupole_coupling_mm_per_s": null}}}, "structure": {"cell": {"a": 6.969, "c": 19.771}, "sites": [["Rb", "9d", 0.5, 0, 0.5], ["Y", "9e", 0.5, 0, 0], ["Np", "3a", 0, 0, 0], ["O", "6c", 0, 0, 0.2766], ["O", "18h", 0.163, 0.837, 0.0557]], "relaxed_in": "r²SCAN+U (U = 1 eV on Np)", "starting_structure": "a calculated one from the Alexandria database"}, "ground_state": {"method": "r²SCAN+U", "program": "dft", "energy_above_hull_meV_per_atom": 25, "magnetic_order": "ferromagnetic", "kind_of_order_is_decided_in_this_method": false}, "notes_on_the_results": {"notes": ["At Np the calculation gives a quadrupole coupling eQVzz of +115.29 mm/s, from Vzz = +58.9 along c and η = 0, with Vzz in 10²¹ V/m².", "No quadrupole coupling is given as a value, since the f shell may be partly filled, and this calculation can't be relied on for which of its orbitals are filled.", "No hyperfine field is given, since at Np it usually comes mostly from the 5f electrons' orbital moment, which needs spin–orbit coupling.", "The remaining notes are on the crystal's structure and ground state.", "The magnetic order is undecided, since the lowest states are too close to rank with confidence.", "The gap depends on the order: in r²SCAN+U and on the same k-points, another state, with opposed spins and no net moment, has a gap that is 0.14 eV wider.", "The electrons with a U may settle in several states, and this is the lowest that a search found in this cell."]}, "run_times": {"this_property": ["r²SCAN single point (15 atoms, 50 k-points, spin-polarised): 33 s on 4 vCPUs (Intel Xeon).", "r²SCAN single point (15 atoms, 162 k-points, spin-polarised): 21 s on 16 vCPUs (Intel Xeon).", "r²SCAN single point with electric field gradients (15 atoms, 162 k-points, spin-polarised, 800 eV cutoff): 63 s on 16 vCPUs (Intel Xeon).", "Together these used 25 vCPU-minutes."]}}